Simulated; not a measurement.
{"formula": "ZrCu2P2", "space_group": "Cmcm", "property": "relaxed structure and formation energy", "method": {"name": "r²SCAN", "program": "dft", "known_error": "On compounds other than oxides and halides in our tests, it missed measured formation enthalpies by 0.06 eV per atom and volumes by 1.6% on average. Its competing phases and elements may have used any of our builds. Put on one zero, their energies agreed within 0.13 meV per atom in nine of ten, but about one magnetic run in fifty ended in another state."}, "notes": ["A learned potential took the relaxation's first steps, and DFT finished it. No distortion of lower symmetry was looked for, except any that an order of spins or orbitals brings, so the crystal may be unstable against one.", "The hull is built from a list of measured and predicted phases of these elements, in the same method. Most of those were relaxed by a learned potential and then loosely by DFT, which in a few left the potential's cell as it was.", "In our tests the cohesive energies of 22 transition metals missed by 0.4 eV per atom on average, and a compound carries its elements' errors in proportion.", "The states at the Fermi level are averaged over about 0.1 eV.", "A label such as Cu1 counts that element's sites, in the structure's order.", "The formation energy is relative to ω-Zr (lower in r²SCAN than its usual form), fcc Cu and black P (measured enthalpies usually start from red P or else from white P, which lies higher)."], "structure": {"cell": {"a": 3.575, "b": 22.259, "c": 3.587}, "sites": [["Zr", "4c", 0, 0.1576, 0.25], ["Cu", "4c", 0, 0.5425, 0.25], ["Cu", "4c", 0, 0.9588, 0.25], ["P", "4c", 0, 0.3881, 0.25], ["P", "4c", 0, 0.7499, 0.25]], "relaxed_in": "r²SCAN", "before_relaxation": {"source": "a calculated one from the Alexandria database", "space_group": "Cmcm", "cell": {"a": 3.599, "b": 22.337, "c": 3.609}, "sites": [["Zr", "4c", 0, 0.1578, 0.25], ["Cu", "4c", 0, 0.543, 0.25], ["Cu", "4c", 0, 0.9579, 0.25], ["P", "4c", 0, 0.387, 0.25], ["P", "4c", 0, 0.75, 0.25]]}}, "values": {"formation_energy_eV_per_atom": -0.696, "energy_above_hull_meV_per_atom": 79, "cohesive_energy_eV_per_atom": 4.75, "band_gap_eV": 0.0, "states_at_fermi_level_per_eV_per_atom": 0.26, "unenhanced_sommerfeld_coefficient_mJ_per_K2_per_mol_of_atoms": 0.61, "density_g_per_cm3": 6.52, "volume_Å3_per_atom": 14.27, "magnetic_order": "none", "dimensions_of_bonding": 3, "is_polar": false, "nearest_neighbours_Å": {"Cu–P": 2.37, "P–P": 2.53, "Zr–P": 2.72}, "neighbours": {"Zr": "8 P (2 at 2.72 and 6 at 2.73 Å), 4 Cu (2 at 3.12 and 2 at 3.15 Å) and 4 Zr (2 at 3.57 and 2 at 3.59 Å)", "Cu1": "2 P at 2.37 Å, 8 Cu (4 at 2.53, 2 at 2.58 and 2 at 2.61 Å) and 2 Zr at 3.12 Å", "Cu2": "2 P at 2.38 Å, 8 Cu (4 at 2.53, 2 at 2.57 and 2 at 2.58 Å) and 2 Zr at 3.15 Å", "P1": "4 Cu (2 at 2.37 and 2 at 2.38 Å) and 4 Zr at 2.73 Å", "P2": "4 P at 2.53 Å and 4 Zr (2 at 2.72 and 2 at 2.73 Å)"}, "lowest_mixture_of_other_formulas": [{"formula": "Cu2P", "space_group": "Fm-3m", "share_of_atoms": 0.6, "formation_energy_eV_per_atom": -0.123, "structure_is_from": "Alexandria"}, {"formula": "ZrP", "space_group": "P6_3/mmc", "share_of_atoms": 0.4, "formation_energy_eV_per_atom": -1.557, "structure_is_from": "the Materials Project"}], "energy_above_that_mixture_meV_per_atom": 1}, "notes_on_the_results": {"notes": ["Through its 8 P, Zr shares faces with 4 Zr, edges with 4 Zr, and corners with 4 Zr. That count leaves out Cu.", "The crystal lies 79 meV per atom above another structure of this formula, one from the Materials Project in space group P-3m1. That structure has a formation energy of −0.775 eV per atom and 15.4 Å³ per atom, and is listed with 5 atoms in its primitive cell. On its own mesh of k-points, that structure's gap is zero in r²SCAN. The Materials Project or the COD lists a sample in that space group.", "No lower state came from starting with parallel spins.", "Its electrons could fill whole bands, but these overlap the next by at least 1.20 eV."]}, "run_times": {"relaxation_and_ground_state": ["The learned potential PET-MAD, first guess at the structure, which DFT may not use (10 atoms): 10 s on 4 vCPUs (AMD EPYC).", "r²SCAN single point, 5 runs (10 atoms): from 9 s (240 k-points, light settings) to 19 s (630 k-points) on 4 vCPUs, summing to 69 s.", "r²SCAN relaxation, 2 runs (10 atoms): 13 s (432 k-points, 5 steps) and 13 s (630 k-points, 4 steps) on 16 vCPUs (AMD EPYC).", "r²SCAN single point with band energies (10 atoms, 432 k-points, bands at 280 k-points): 17 s on 16 vCPUs (Intel Xeon).", "Together these used 17 vCPU-minutes."]}}